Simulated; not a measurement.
{"material": "amorphous Al₅₄Y₂₄Si₁₇B₅ oxide", "nominal_atomic_percent": {"Al": 20.89, "B": 1.93, "O": 61.32, "Si": 6.58, "Y": 9.28}, "how_its_cells_were_made": "The learned potential PET-MAD-S 1.6 cooled 6 melts of about 100 atoms (starting temperature 3600 to 4200 K) at 98 to 120 K/ps, with its pressure corrected to DFT's, to 45% of their starting temperature, and then to 300 K in a few ps. VASP, in r²SCAN+rVV10 without spin, then relaxed each glass's atoms and volume at 0 K. Springs kept the hot anions from pairing. So fast a quench leaves more disorder than a real glass has, and the composition may really crystallise or unmix.", "cells": 6, "density": {"method": "The volume that VASP's r²SCAN+rVV10 gave after the learned potential's quench.", "known_error": "It was 4% from the measured density (root mean square) in 45 oxide glasses and dense films.", "g_per_cm3": 3.54}, "thermal_conductivity": {"method": "Calculated by the harmonic theory of Allen and Feldman, in r²SCAN+rVV10 without spin, by our plane-wave PAW DFT code. That relaxed each cell's atoms again at its volume, to 0.003 eV/Å, and found its force constants by perturbation theory, at 500 eV and Γ. They were interpolated to 4×4×4 wavevectors, with the long-ranged forces of the Born charges. A mode's diffusivity sums its couplings to the others by the heat flux, and we gave that sum's delta function a Gaussian's standard deviation of 1.4 meV, which is four spacings of the lower half of the modes. The modes have Bose–Einstein statistics, and the structure is frozen at every temperature. Anharmonicity, the long free paths of sound waves, any electrons' heat and a film's interfaces are left out.", "known_error": "It usually reads low, and it failed its check on films. For about 55 bulk oxide glasses at room temperature, it gave a median 0.8 of the measured value, and 0.65 to 1.1 for eight in ten. About a quarter of those were measured as diffusivities, which we multiplied by our own heat capacities. For 19 oxide and nitride films the median was 0.8 too, but that range was 0.5 to 1.6, and it predicted the changes between one laboratory's films no better than assuming none. In–Zn and In–Ga–Zn oxides read 0.45 to 0.75, and no oxide of Hf or Zr could be checked. Other temperatures are nearly unchecked, and the cold values can be much lower still, as Si₃N₄'s was at 100 K.", "numerical_tests": "In tests on three to fourteen oxide cells each, other k-points, a higher cutoff or HSE06 moved the value at 300 K by under 2%. Twice the atoms moved Al₂O₃'s by 2%, and SiO₂'s by −1 ± 8%. VASP's force constants, with our own sum, agreed within 3% in two cells.", "at_300_k_w_per_m_k": 0.986, "its_standard_error_over_the_cells": 0.03, "by_cell_at_300_k_w_per_m_k": {"1": 0.887, "2": 1.0, "3": 0.984, "4": 1.01, "5": 1.08, "6": 0.951}, "thermal_diffusivity_at_300_k_mm2_per_s": 0.435, "by_temperature_w_per_m_k": {"100 K": 0.445, "150 K": 0.65, "200 K": 0.799, "250 K": 0.907, "300 K": 0.986, "400 K": 1.09, "500 K": 1.15, "600 K": 1.18}}, "minimum_thermal_conductivity": {"method": "Cahill and Pohl's formula, for comparison, with the speeds of sound from Voigt's averages of VASP's r²SCAN+rVV10 elastic constants. For those a learned potential proposed how the ions follow a strain.", "known_error": "For about 75 oxides and nitrides, the value at 300 K was a median 1.0 times the measured one, and 0.7 to 1.6 for eight in ten. Such cells' Young's moduli average about a fifth under the measured ones, so the speeds are probably a tenth low.", "longitudinal_and_transverse_speeds_km_per_s": [6.54, 3.54], "at_300_k_w_per_m_k": 1.2, "at_high_temperature_w_per_m_k": 1.4}, "thermodynamics": {"method": "Our harmonic sums over the same r²SCAN+rVV10 modes of our DFT code, at constant volume.", "known_error": "They weren't checked against measurements. They leave out anharmonicity, expansion, the glass transition and the configurational entropy.", "heat_capacity_j_per_g_k": {"100 K": 0.221, "150 K": 0.357, "200 K": 0.472, "250 K": 0.566, "300 K": 0.64, "400 K": 0.744, "500 K": 0.809, "600 K": 0.85}, "vibrational_entropy_at_300_k_j_per_k_and_mole_of_atoms": 15.2, "zero_point_energy_mev_per_atom": 88.5}, "vibrations": {"method": "Our sums over the same harmonic r²SCAN+rVV10 modes and Allen–Feldman diffusivities of our DFT code, with the cells pooled. A participation ratio is 1 where all atoms share a mode's energy equally.", "known_error": "They weren't checked against measurements. In four cells of various glasses, VASP's wavenumbers agreed within about 5 cm⁻¹ (root mean square). So small a cell describes the lowest band poorly, and overstates a localised mode's participation ratio.", "columns": ["per cent of the modes", "their mean diffusivity in mm²/s", "per cent of the conductivity at 300 K", "their mean participation ratio at Γ", "per cent of the infrared intensity at Γ, by the Born charges of every cell"], "by_wavenumber_per_cm": {"0 to 100": [4.8, 0.828, 13.7, 0.21, 0.8], "100 to 200": [13.6, 0.565, 25.6, 0.37, 3.6], "200 to 300": [14.7, 0.476, 21.7, 0.46, 5.9], "300 to 400": [13.8, 0.407, 15.5, 0.46, 8.8], "400 to 500": [11.9, 0.361, 10.4, 0.42, 12.2], "500 to 600": [9.7, 0.291, 5.7, 0.36, 10.8], "600 to 700": [8.4, 0.253, 3.5, 0.3, 11.9], "700 to 800": [7.4, 0.195, 1.9, 0.2, 12.4], "800 to 900": [6.2, 0.172, 1.1, 0.14, 12.5], "900 to 1000": [5.4, 0.167, 0.7, 0.12, 9.6], "1000 to 1100": [2.6, 0.132, 0.2, 0.07, 5.6], "1100 to 1200": [0.9, 0.09, 0.0, 0.03, 2.4], "1200 to 1300": [0.3, 0.051, 0.0, 0.03, 1.2], "1300 to 1400": [0.3, 0.046, 0.0, 0.02, 1.7], "1400 to 1500": [0.1, 0.021, 0.0, 0.02, 0.3], "1500 to 1600": [0.1, 0.017, 0.0, 0.02, 0.3]}}, "dielectric_response": {"method": "Perturbation theory in r²SCAN+rVV10 by our DFT code, on a shifted 2×2×2 mesh, with the ions' part from the harmonic modes at Γ. One soft mode can dominate that part in a cell, so these are medians over every cell.", "known_error": "These weren't themselves checked against measurements. In 356 oxide cells both constants were a median 2% above those of a method in VASP, whose static constant erred by about 25% against measured oxides. That one was 1.6 to 1.8 times too high for five of nine films with much La or Zr, and only 0.4 to 0.6 of the four highest measured constants, those of Nb₂O₅, SrTa₂O₆, LaLuO₃ and a bismuth borate.", "electronic_dielectric_constant": 2.95, "static_dielectric_constant": 9.99, "mean_born_charges_e": {"Al": 2.76, "B": 2.26, "O": -1.9, "Si": 3.14, "Y": 3.64}}, "run_times": ["r²SCAN+rVV10 relaxation, perturbation theory with a field and Allen–Feldman sums in our DFT code, 6 runs (98 to 101 atoms): 391 to 438 s each on 16 vCPUs (AMD EPYC)."]}